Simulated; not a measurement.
{"formula": "RbI", "space_group": "Fm-3m", "property": "the optical frequencies, with the atoms that move in each", "method": {"name": "lattice dynamics at Γ, starting from the crystal as relaxed in optB86b-vdW", "program": "VASP 6.6.1", "run_in": "optB86b-vdW", "as_run": ["VASP calculated the vibrations at Γ from displacements in optB86b-vdW, for the relaxed crystal."], "in_general": "The harmonic frequencies at the zone centre of the primitive cell are calculated in the ground state's own method and magnetic order, for a metal or an insulator. They leave out the longitudinal shift, anharmonicity and the rest of the zone, so they can't show that a crystal is stable. Against 15 or more crystals' measurements, r²SCAN's and HSE06's highest frequency was typically 2 or 3% off, more if soft. Our DFT code gives the force constants, or VASP the forces on displaced atoms, from which our own scripts take them. The scripts impose the crystal's symmetry and the acoustic sum rule, and find the modes."}, "notes": ["VASP calculated the vibrations at Γ from displacements in optB86b-vdW, for the relaxed crystal."], "structure": {"cell": {"a": 7.305}, "sites": [["Rb", "4a", 0, 0, 0], ["I", "4b", 0.5, 0.5, 0.5]], "relaxed_in": "optB86b-vdW", "starting_structure": "a measured one from the Crystallography Open Database"}, "values": {"lowest_optical_vibration_at_Γ_in_cm⁻¹": 80, "highest_vibration_at_Γ_without_the_longitudinal_shift_in_cm⁻¹": 80}, "notes_on_the_results": {"notes": ["Optical vibrations at Γ in cm⁻¹: 80 (×3). Its kinetic energy is 60% Rb and 40% I. In a polar crystal these are the transverse frequencies.", "Each element's frequency in cm⁻¹, if one of its atoms moved in every primitive cell, all in step, with the other atoms held, as a root mean square over sites and directions: Rb 62 and I 51. The root mean square of all the frequencies at Γ, with the three acoustic ones as zero, is 57 cm⁻¹."]}, "run_times": {"this_calculation": ["VASP, optB86b-vdW forces in one displaced cell for Γ phonons, 2 runs (2 atoms, 5×5×5 k-mesh): 27 to 32 s each on 16 vCPUs (Intel Xeon)."]}}